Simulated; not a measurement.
{"formula": "SiC", "space_group": "P6_3mc", "property": "point defect", "of": {"defect": "Bi on C's site", "site": ["C", "2b", "1/3", "2/3", 0.4381]}, "method": {"name": "DD-RSH-CAM supercell at one k-point, with the atoms relaxed from where r²SCAN left them after a search in PBEsol, and corrected for its size, with r²SCAN's changes of energy in a larger supercell of 184 atoms", "program": "VASP 6.6.1, with our DFT code for the band gap and the permittivities, and pydefect 0.10.1 for the correction", "known_error": "This sort of defect wasn't checked systematically, but donors' levels deeper than 0.1 eV were 0.4 eV from measured ones on average, and anion vacancies' 0.2 eV; those tests had no larger supercell and no relaxation in the hybrid. This method failed a later check on impurities of many sorts, though it would have passed without the cases in Ge. It missed 6 of 24 measured levels, and we allowed at most a fifth. With each missed one put at a band edge, it was off by 19% of the gap on average, and a guess of mid-gap by 28%. That leaves out 82 more, which it hadn't settled or hadn't been run for. Of the 17 in hosts other than Ge it missed 3, and was off by 14%, against that guess's 25%."}, "notes": ["An element's sites are numbered in the order in which the structure lists them.", "The remaining notes are on the crystal's structure and ground state.", "A crystal with this formula and space group has been made, but this one began from another, predicted structure, and needn't have the same arrangement of atoms.", "The gap in r²SCAN is typically 20 to 30% too narrow, by our tests."], "caution": "Some of these results are doubtful; see the notes after them.", "values": {"stable_charges": null, "transition_levels": null}, "structure": {"cell": {"a": 3.078, "c": 10.076}, "sites": [["Si", "2a", 0, 0, 0], ["Si", "2b", "1/3", "2/3", 0.2501], ["C", "2a", 0, 0, 0.1874], ["C", "2b", "1/3", "2/3", 0.4381]], "relaxed_in": "r²SCAN", "starting_structure": "a calculated one from the Alexandria database"}, "ground_state": {"method": "r²SCAN", "program": "our DFT code", "energy_above_hull_meV_per_atom": 0, "magnetic_order": "none"}, "notes_on_the_results": {"notes": ["Charges from +1 to −1 were calculated, in a supercell of 96 atoms whose images lie 10.1 Å apart. There, at one mean-value k-point, away from Γ, VASP relaxed 22 defect structures with PBEsol, and then, with r²SCAN, the best at each charge that the defect held. A relaxation stops, often at its first step in the second functional, once it is predicted to gain under 4 meV more in the first or 8 meV in the second, and that gain is counted. One that runs out of steps may have up to 50 meV left. The size correction (after Kumagai and Oba) uses a static permittivity of 9.8 to 10.4 by axis. Each of two sites of C had its own search through the charges. The numbers here are for the site C2, on which the defect costs least in r²SCAN, to within 0.05 eV, at a charge of 0.", "VASP then relaxed the perfect cell and three of the defect's structures in DD-RSH-CAM, on the same lattice. The perfect cell's atoms hardly moved. The valence-band top is the perfect cell's highest level, moved by r²SCAN's step from its k-point to the true top, and the gap of 3.4 eV is DD-RSH-CAM's by our DFT code. DD-RSH-CAM's share of exact exchange falls from 100% at short range to 15% at long range, which is the inverse of the crystal's electronic permittivity, and is half way between at 0.3 Å.", "With r²SCAN, VASP also relaxed the states that are stable or nearly so in a larger supercell, of 184 atoms whose images lie 13.0 Å apart, and corrected them likewise. That changed their energies by −0.11 eV at +1, −0.01 eV at 0 and +0.20 eV at −1. DD-RSH-CAM wasn't run in that cell, and its energies at those charges are given the same changes.", "Its levels in DD-RSH-CAM aren't settled, since at a charge of 0 a carrier has a wide orbital, which in so small a cell gains up to 0.3 eV too much by exchange with itself.", "Counting from the valence-band top, the study from r²SCAN's energies, in HSE06's gap of 3.1 eV, has (+1/0) at 2.91 eV. That puts (+1/0) 0.23 eV below HSE06's conduction-band bottom.", "These further numbers aren't settled. By DD-RSH-CAM's own states, at +1, 0 and −1, (+1/0) lies 0.36 eV below the conduction-band bottom. The energy of so spread an electron depends on the cell. At its one k-point, the perfect crystal's lowest empty level lies 0.46 eV above the conduction-band bottom, and the electron gains up to 0.27 eV by exchange with itself.", "The functionals r²SCAN and HSE06 agree that this defect can turn positive (a donor level), and that it is stable at a charge of +1 and 0. A level counts here however deep it is, and needn't dope the crystal. The defect has no settled list of charges in DD-RSH-CAM. No level has a value in two of them. These results aren't independent: each hybrid starts from r²SCAN's structures and spins and tries no other charge, and r²SCAN takes HSE06's band edges.", "Across a series of dopants on C's site in this crystal, r²SCAN, HSE06 and DD-RSH-CAM mostly agree on the trend of the levels that all three give as values. Among 26 dopants, 612 pairs of those levels have the same charges and lie at least 5% of the gap apart in some functional, and all three put 551 of these pairs in the same order. That leaves out any level that one of them doesn't settle, on which they may agree less. On whether a dopant can turn positive, negative, both or neither anywhere in the gap, they agree for 20 of the 24 whose stable charges all three give."]}, "run_times": {"this_property": ["Our DFT code, r²SCAN DFPT permittivity and Born charges with their ground state (8 atoms, 192 k-points, further k-points of its own for the field's response): 10 s on 4 vCPUs (AMD EPYC).", "Our DFT code, RPA@r²SCAN dielectric matrix at one q-point with its ground state (8 atoms, 9 k-points, 742 empty bands, 150 eV screening cutoff): 9 s on 4 vCPUs (AMD EPYC).", "Our DFT code, DD-RSH-CAM single point (8 atoms, 192 k-points): 10 s on 16 vCPUs (AMD EPYC).", "Our DFT code, DD-RSH-CAM's screened stand-in single point with band energies (8 atoms, 192 k-points, bands at 2 k-points): 21 s on 16 vCPUs (AMD EPYC).", "Our DFT code, r²SCAN single point (8 atoms, 192 k-points): 10 s on 4 vCPUs (Intel Xeon).", "Our DFT code, HSE06 single point with band energies (8 atoms, 192 k-points, bands at 2 k-points): 10 s on 16 vCPUs (Intel Xeon).", "Our DFT code, r²SCAN single point with band energies (8 atoms, 300 k-points, bands at 4 k-points): 7 s on 4 vCPUs (Intel Xeon).", "Our DFT code, r²SCAN DFPT Γ-point phonons, permittivity and Born charges with their ground state (8 atoms, 192 k-points, further k-points of its own for the field's response): 13 s on 16 vCPUs (Intel Xeon).", "pydefect, finite-size charge corrections, 26 runs: 2 to 4 s each on 4 vCPUs, summing to 71 s.", "Its runs, timed or not, include those on the perfect crystal, and the semilocal search for the defect's structures."]}}